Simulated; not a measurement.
{"formula": "Sr2RhN2", "space_group": "I4/mmm", "property": "optical response and colour of a metal", "method": {"name": "r²SCAN", "program": "dft", "known_error": "In our tests on 21 metals, its reflectance near 633 nm missed the measured one by 4 percentage points in the median, but by 19 to 28 in copper, TiN and AuAl₂, and in an earlier test by 38 in VN."}, "notes": ["The spectrum is that of independent particles, without local fields or spin–orbit coupling. The free electrons' damping isn't calculated, but taken as 0.1 eV. The transitions between bands are smeared by 0.1 eV, and their lifetimes, which would smooth peaks and dips, are left out.", "A reflectance is a flat surface's at normal incidence, and the colour is that of its mirror reflection in daylight. They and ε are means over polarisations. The film is free-standing and has that mean ε, and the sunlight is AM1.5G. The sphere is far smaller than the wavelength, and a value for a range is a mean over photon energy.", "These are the figures of the magnetic order that is given, and can change much with that order. The plasma energy and colour can be far off if the moments are false.", "The lowest plasmon is taken as the first energy at which ε₁ rises through zero with an ε₂ under 2, or under 5 if that zero is sharp. The strongest peak of energy loss can lie far higher.", "The remaining notes are on the crystal's structure and ground state.", "r²SCAN can give a metal moments that are too large, or that the real one lacks, and can choose the wrong order."], "caution": "The crystal's structure or ground state is in some doubt; see the notes after the results.", "structure": {"cell": {"a": 3.864, "c": 12.699}, "sites": [["Sr", "4e", 0, 0, 0.3541], ["Rh", "2a", 0, 0, 0], ["N", "4e", 0, 0, 0.1459]], "relaxed_in": "r²SCAN", "starting_structure": "a calculated one, made by putting other elements into a structure from the Materials Project or the Crystallography Open Database and relaxing it with the learned potential PET-OMat"}, "values": {"unscreened_plasma_energy_of_free_electrons_eV": 1.89, "least_unscreened_plasma_energy_over_polarisations_eV": 1.74, "polarisation_of_plasmon_and_onset": "along c", "lowest_plasmon_eV": 4.41, "interband_onset_eV": null, "width_of_clear_window_above_plasmon_eV": 0.0, "reflectance_percent": {"450 nm": 47, "550 nm": 34, "633 nm": 31, "650 nm": 30}, "permittivity_at_633_nm": {"ε1": 12, "ε2": 4.6}, "interband_ε2": {"0.5 eV": 13, "0.75 eV": 3.1, "1 eV": 2.8, "1.25 eV": 2.5, "1.5 eV": 2.4, "2 eV": 5.2, "3 eV": 9.8, "5 eV": 4.2}, "colour_CIELAB": {"L*": 65, "a*": 1, "b*": -13, "C*": 14}, "sunlight_absorbed_by_an_opaque_piece_percent": 69, "daylight_through_a_10_nm_film_percent": 40, "width_of_hyperbolic_range_eV": 0.0, "absorption_of_a_small_sphere_in_water_um2_per_um3": {"400 to 700 nm": 13, "700 to 1350 nm": 4.3}, "mean_interband_ε2_from_800_to_2500_nm": 3.6}, "ground_state": {"method": "r²SCAN", "program": "dft", "energy_above_hull_meV_per_atom": 62, "magnetic_order": "ferromagnetic", "kind_of_order_is_decided_in_this_method": false}, "notes_on_the_results": {"notes": ["The free electrons' plasma energy is 1.89 eV (1.7 across c and 2.2 along c). The plasmon is given for light polarised along c, where the crystal conducts best. That polarisation's ε₁ first rises through zero at 0.78 eV, but with an ε₂ of 4.1 that is too damped to count as a plasmon. With such a loss a zero counts only if its width is under a fifth of its energy, and this one's width is 0.21 eV, which depends on the assumed damping. The lowest zero that is sharp, or has little loss, is the plasmon at 4.41 eV. By axis, the lowest plasmons are: none under 8 eV (a zero at 0.83 eV is too damped) across c and 4.41 eV (a zero at 0.78 eV is too damped) along c.", "Up to 8 eV, the mean ε₂ of the transitions between bands has local peaks of 16 at 2.7 eV and 4.3 at 5.1 eV. For light polarised along c, the ε₂ of the transitions between bands is already over 1 at 0.3 eV, the lowest energy that is looked at, so no onset is given. It is over 1 at the plasmon, so no clear window, in which it would stay under 1, opens there.", "At 633 nm, by axis, ε is 7.9 + 3.7i across c and 19 + 6.4i along c. Depending on the polarisation, it reflects 26% across c and 41% along c, a contrast of 15 points.", "Between 0.5 and 5 eV, a small sphere of it in water absorbs with its most prominent peak at 4.14 eV, where its cross-section for each volume is 78 μm² per μm³ and ε is −3.1 + 2.5i for the polarisation that absorbs most. The sphere's plasmon needs ε₁ near −3.5 and a small ε₂.", "From 3.29 eV to 4.41 eV, ε₁ is negative for one polarisation and positive for another, and that is the widest of several such stretches. But to count as hyperbolic it has to be larger in size than ε₂ in both, and no such range is 0.05 eV wide. Within that stretch it comes nearest at 4.00 eV, where ε is 2.4 + 2.6i across c and −5.8 + 4.3i along c.", "The remaining notes are on the crystal's structure and ground state.", "The magnetic order is undecided, since the lowest states are too close to rank with confidence.", "The Rh ions lie on a symmetry axis and, by a rough count from the net moment, may have their d level partly filled. Uniform strains that split it led to no clearly lower state, but no run started from a Jahn–Teller distortion that alternates from ion to ion. So r²SCAN could have missed a gap that needs such a distortion, or an order of the orbitals or charges.", "The ground state leaves out spin–orbit coupling, which is strong on Rh, and can change or remove the moments, and with them the order and any gap."]}, "run_times": {"this_property": ["r²SCAN single point with independent-particle optics (5 atoms, 1,600 k-points, 44 empty bands, k·p interpolation between the k-points, spin-polarised): 8.9 min on 4 vCPUs (AMD EPYC)."]}}